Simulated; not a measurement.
{"formula": "HgCd4O5", "space_group": "I4/m", "property": "plasma frequency and Fermi velocity", "method": {"name": "r²SCAN", "program": "The DFT code and BoltzTraP2 26.3.1", "known_error": "In our tests on 28 metals, its plasma frequencies missed the measured ones by 13% in the median and were mostly too high, most of all in the magnets Fe and FeSn, at 1.7 and 2.6 times the measured."}, "notes": ["BoltzTraP2 interpolated the bands from 282 irreducible k-points. The sums over the Fermi surface are at 300 K, without spin–orbit coupling. The plasma frequency is Drude's, unscreened. All electrons are taken to have one mean free path λ, which isn't calculated. Correlations that make electrons heavier are left out."], "caution": "Some of these results are doubtful; see the notes after them.", "structure": {"cell": {"a": 7.514, "c": 4.711}, "sites": [["Hg", "2a", 0, 0, 0], ["Cd", "8h", 0.1989, 0.3969, 0], ["O", "2b", 0, 0, 0.5], ["O", "8h", 0.1061, 0.6912, 0]], "relaxed_in": "r²SCAN", "starting_structure": "a calculated one from the Alexandria database"}, "values": {"plasma_frequency_eV": 1.08, "rms_fermi_velocity_1e5_m_per_s": 2.7, "resistivity_times_mean_free_path_1e-16_ohm_m2": 200, "lowest_plasma_frequency_eV": 1.02, "highest_plasma_frequency_eV": 1.2, "resistivity_times_mean_free_path_along_best_axis_1e-16_ohm_m2": 114, "resistivity_times_mean_free_path_along_worst_axis_1e-16_ohm_m2": 321}, "ground_state": {"method": "r²SCAN", "program": "dft", "energy_above_hull_meV_per_atom": 46, "magnetic_order": "none"}, "notes_on_the_results": {"notes": ["The plasma frequency is 1.02 eV in the ab plane and 1.20 along c, with a root mean square of 1.08.", "The resistivity times λ is 321 × 10⁻¹⁶ Ω m² in the ab plane and 114 along c, with a harmonic mean of 200.", "In this method it has few carriers, whose number rests on a slight overlap of the bands, so these figures are only rough."]}, "run_times": {"this_property": ["r²SCAN single point with band energies (10 atoms, 320 k-points, bands at 96 k-points): 14 s on 4 vCPUs (AMD EPYC).", "r²SCAN single point with band energies, 2 runs (10 atoms, 320 k-points): 7 s (bands at 282 k-points) and 8 s (bands at 320 k-points) on 16 vCPUs (AMD EPYC).", "BoltzTraP2, band interpolation and Boltzmann transport, 2 runs (10 atoms, 4 bands): 5 s (282 irreducible k-points) and 6 s (96 irreducible k-points) on 4 vCPUs (AMD EPYC).", "Together these used 5.7 vCPU-minutes."]}}